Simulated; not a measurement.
{"material": "amorphous Si₇₃La₁₄Al₁₃ oxide", "family": "silicate, aluminate and oxynitride glasses", "design": {"Al": 13, "Mg": 0, "Sr": 0, "La": 14, "Y": 0, "Sc": 0, "Ta": 0, "Ti": 0, "nitrogen": 0}, "nominal_atomic_percent": {"Si": 25.48, "La": 4.89, "Al": 4.54, "O": 65.1}, "method": "A learned potential (a NEP fitted to r²SCAN) cooled 16 melts of about 401 atoms from 3930 K at 7 K/ps in LAMMPS. Anions were kept from pairing in the melts, and any percentage of N in the name is of the anions. The densities and neighbours are the potential's, at 300 K, over the 16 that stayed amorphous. The mean coordination counts the anions around a cation, which lie within 2.4 Å of Al, 3.2 Å of La and 2.1 Å of Si. The neighbours are counted in the same way. The rest are means over small cells, which the potential quenched faster. r²SCAN in the DFT code relaxed the atoms without spin, in a cell whose volume the potential had set, and HSE06 was run on the result. A gap lies between a cell's highest filled and lowest empty levels at Γ, so tail and defect states count. The formation energy is from the elements' crystals and O₂ and N₂ molecules, with no correction. The quench is many orders of magnitude faster than any real melt's, and the glass has no hydrogen or pores, so a deposited film may be denser or lighter. This composition may crystallise or unmix when it is really melted.", "check_against_measurements": {"summary": "This method's density was compared with 56 measurements on bulk silicate, aluminate and oxynitride glasses, of which 23 were new after the potential's last refit. It was 4% low on average and 11% low at worst, in the only glass with Ta, and a change between two glasses was off by 3.7% (root mean square). Only one glass had Ti, and every one with nitrogen also had Mg, Sr, Sc, Y or La. The number density is the same quantity over the known mean mass, so it has the same errors. No deposited film was compared, and nor was any gap, formation energy or coordination number.", "properties": {"density": {"bar": "met", "least_change_taken_as_resolved": "8%"}, "number density": {"bar": "met", "least_change_taken_as_resolved": "8%"}}}, "density_g_per_cm3": {"mean": 2.874, "standard_error": 0.015}, "atoms_per_nm3": {"mean": 67.617, "standard_error": 0.331}, "mean_coordination": {"mean": 4.388, "standard_error": 0.01}, "formation_energy_ev_per_atom": {"mean": -3.059, "standard_error": 0.006}, "r2scan_gap_ev": {"mean": 4.4, "standard_error": 0.223}, "hse06_gap_ev": {"mean": 5.833, "standard_error": 0.174}, "each_glass_density_g_per_cm3": [2.908, 2.944, 2.833, 2.827, 2.929, 2.816, 2.953, 2.937, 2.904, 2.826, 2.802, 2.768, 2.904, 2.817, 2.904, 2.906], "neighbours": {"Al": {"O": {"number": 4.065, "distance_angstrom": 1.77}}, "La": {"O": {"number": 6.697, "distance_angstrom": 2.586}}, "Si": {"O": {"number": 4.001, "distance_angstrom": 1.628}}}, "small_cells": {"asked": 6, "relaxed": 6, "with_hse06": 6, "whose_relaxation_ended_early": 0, "with_crystalline_order": 0}, "run_times": ["a learned potential's quench at 7 K/ps in LAMMPS, 4 melts to a run, 4 runs (401 atoms): 4,134 to 4,188 s each on 4 vCPUs (AMD EPYC).", "a learned potential's quench of 6 small cells in LAMMPS (80 atoms): 247 s on 4 vCPUs (AMD EPYC).", "r²SCAN relaxation, 6 runs (78 to 83 atoms): 33 to 47 s each on 16 vCPUs (AMD EPYC, Intel Xeon).", "r²SCAN single point, 6 runs (78 to 83 atoms): 6 to 10 s each on 16 vCPUs (AMD EPYC, Intel Xeon).", "HSE06 single point, 6 runs (78 to 83 atoms): 12 to 26 s each on 16 vCPUs (AMD EPYC, Intel Xeon)."]}